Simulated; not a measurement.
{"formula": "C8H20AuClN4O2", "space_group": "C2/c", "property": "orbital make-up of the electronic states", "method": {"name": "r²SCAN+rVV10, with Löwdin's projections of the states", "program": "our DFT code", "known_error": "In our tests on 61 crystals, our DFT code and VASP agreed within 0.05 eV on a centre and 1 point on a share nine times in ten, but another choice of orbitals often changes a share by 10 to 60% of itself, and typically moves a centre by 0.1 eV, or by 0.3 for an early metal's d and 0.7 for a metal's p."}, "notes": ["Our DFT code projects the states on free atoms' orbitals, made orthogonal by Löwdin's method, and our own script averages over energy, so counts and shares are approximate.", "A shell's centre is the mean energy of the middle 80% of its filled states, over all its element's atoms, and its marks are the means around their 10% and 90% points. Its count includes its share of the bonds, so a formally empty shell has one too.", "What a shell has below the lowest energy that is counted, as in the 2s bands of N, O and F, is left out, so its count can be short.", "Energies are from the valence-band top, and states are counted down to −12 eV. A shell may have gaps between its marks, so its centre is a mean and needn't be a level. Weight in a distant band can pull a mark far out, and the centre too.", "The shares of the highest filled and the lowest empty state are means over any states that are degenerate with them. Those within 0.3 eV can differ, since a flatter band nearby can outweigh that state.", "The rest of the states lies in shells that aren't named, such as most elements' outer s, or in no orbital, as between the atoms. Most metals' empty p shells aren't projected on, so their neighbours' counts and shares take in part of that weight.", "These states are calculated without spin–orbit coupling, which would split Au 5d.", "The remaining notes are on the crystal's structure and ground state.", "In a crystal of molecules, the gap in r²SCAN+rVV10 was typically 35 to 45% narrower than by G₀W₀ in our tests."], "values": {"filled_shells": {"N 2p": {"electrons_per_atom": 3.6, "centre_eV": -5.11, "lower_mark_eV": -9.7, "upper_mark_eV": -0.3}, "H 1s": {"electrons_per_atom": 0.6, "centre_eV": -5.36, "lower_mark_eV": -9.8, "upper_mark_eV": -2.0}, "Au 5d": {"electrons_per_atom": 9.5, "centre_eV": -1.83, "lower_mark_eV": -4.1, "upper_mark_eV": -1.1}, "C 2p": {"electrons_per_atom": 2.8, "centre_eV": -4.99, "lower_mark_eV": -8.2, "upper_mark_eV": -1.8}, "O 2p": {"electrons_per_atom": 4.8, "centre_eV": -3.78, "lower_mark_eV": -8.1, "upper_mark_eV": -0.9}, "Cl 3p": {"electrons_per_atom": 5.6, "centre_eV": -1.19, "lower_mark_eV": -2.3, "upper_mark_eV": -0.9}}, "shares_within_0.3_eV_of_the_valence_band_top_percent": {"N 2p": 59, "C 2p": 11, "O 2p": 11, "H 1s": 7, "Au 5d": 4, "Cl 3p": 2, "the rest": 6}, "shares_within_0.3_eV_of_the_conduction_band_bottom_percent": {"C 2p": 42, "N 2p": 25, "H 1s": 10, "the rest": 23}, "shares_of_the_highest_filled_state_percent": {"N 2p": 56, "O 2p": 11, "C 2p": 10, "H 1s": 7, "Au 5d": 6, "Cl 3p": 5, "the rest": 6}, "shares_of_the_lowest_empty_state_percent": {"C 2p": 42, "N 2p": 24, "H 1s": 11, "the rest": 22}}, "structure": {"cell": {"a": 12.47, "b": 6.729, "c": 15.918, "beta": 108.31}, "sites": [["N", "8f", 0.113, 0.3479, 0.453], ["N", "8f", 0.1207, 0.3555, 0.597], ["H", "8f", 0.0202, 0.2028, 0.6582], ["H", "8f", 0.0779, 0.2896, 0.3915], ["H", "8f", 0.0942, 0.41, 0.7171], ["H", "8f", 0.1256, 0.0056, 0.8031], ["H", "8f", 0.1307, 0.3471, 0.9847], ["H", "8f", 0.1768, 0.4707, 0.6081], ["H", "8f", 0.1742, 0.4219, 0.8938], ["H", "8f", 0.1938, 0.0098, 0.6894], ["H", "8f", 0.2222, 0.2824, 0.2618], ["H", "8f", 0.26, 0.4777, 1.0032], ["Au", "4a", 0, 0, 0], ["C", "8f", 0.0855, 0.2642, 0.5191], ["C", "8f", 0.1007, 0.2822, 0.6765], ["C", "8f", 0.1729, 0.4651, 0.9594], ["C", "8f", 0.1961, 0.1459, 0.7282], ["O", "8f", 0.1878, 0.1011, 0.8132], ["Cl", "4e", 0, 0.2119, 0.25]], "relaxed_in": "r²SCAN+rVV10", "starting_structure": "a measured one from the Crystallography Open Database"}, "ground_state": {"method": "r²SCAN+rVV10", "program": "our DFT code", "energy_above_hull_meV_per_atom": 162, "magnetic_order": "none"}, "run_times": {"this_property": ["Our DFT code, r²SCAN+rVV10 single point with density of states (72 atoms, 5×5×5 k-mesh, 10×10×10 k-mesh for the density of states): 15 min on 16 vCPUs (Intel Xeon)."]}}